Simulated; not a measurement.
{"series": "Ions by the loss of F from CFₙCl, in the gas", "what_changes": "the number of F ligands, n", "about": "These values are gathered from the members' own records, and the series may have further members that aren't given here. A pair of members is compared in the methods that have both. The methods disagree on it if two put it in opposite orders, each by more than any stated margin, and it's otherwise too close to tell if one is within that margin. Signs are counted likewise. A percentage is null where the mean size is within the margin. Agreement between methods doesn't show that they're right.", "quantities": [{"quantity": "the threshold at 0 K of dissociative attachment, with the electron on what is lost, in eV", "methods_and_checks": ["A threshold is the least energy that an electron has to bring for the parts at rest, with no barrier or resonance calculated, and a negative one means that the step gives out energy. Single points in PySCF, in a triple-zeta basis with diffuse functions (quadruple zeta for CCSD(T)), on ωB97X-D3(BJ) structures, with a shared spin–orbit shift and, unless the value is vertical, zero-point energy. A member may never have been made. Each ion has the lowest form that any start reached. Other isomers weren't searched for, and may lie lower. Thresholds of attachment aren't checked against measurements."], "members": [{"member": "e⁻ + CFCl → CCl + F⁻", "ωB97M-V": 1.69, "PBE0-D3(BJ)": 1.67, "r²SCAN-D4": 1.65, "B2GP-PLYP-D3(BJ)": 1.49, "CCSD(T)": 1.56}, {"member": "e⁻ + CF2Cl → CFCl + F⁻", "ωB97M-V": 0.58, "PBE0-D3(BJ)": 0.95, "r²SCAN-D4": 0.96, "B2GP-PLYP-D3(BJ)": 0.65, "CCSD(T)": 0.54}, {"member": "e⁻ + CF3Cl → CF2Cl + F⁻", "ωB97M-V": 1.96, "PBE0-D3(BJ)": 1.87, "r²SCAN-D4": 1.8, "B2GP-PLYP-D3(BJ)": 1.77, "CCSD(T)": 1.91}], "agreement": {"margin": 0.05, "all methods": {"on_each_member's_sign": {"agree": 3, "disagree": 0}, "on_each_pair's_order": {"agree": 3, "disagree": 0}}, "PBE0-D3(BJ) against ωB97M-V": {"on_each_member's_sign": {"agree": 3, "disagree": 0}, "on_each_pair's_order": {"agree": 3, "disagree": 0}, "mean_difference": 0.0867, "mean_absolute_difference_as_percent_of_the_mean_size": 11.3, "mean_absolute_difference_in_changes_between_members_as_percent_of_their_mean_size": 33.3}, "r²SCAN-D4 against ωB97M-V": {"on_each_member's_sign": {"agree": 3, "disagree": 0}, "on_each_pair's_order": {"agree": 3, "disagree": 0}, "mean_difference": 0.06, "mean_absolute_difference_as_percent_of_the_mean_size": 13.7, "mean_absolute_difference_in_changes_between_members_as_percent_of_their_mean_size": 39.1}, "B2GP-PLYP-D3(BJ) against ωB97M-V": {"on_each_member's_sign": {"agree": 3, "disagree": 0}, "on_each_pair's_order": {"agree": 3, "disagree": 0}, "mean_difference": -0.107, "mean_absolute_difference_as_percent_of_the_mean_size": 10.9, "mean_absolute_difference_in_changes_between_members_as_percent_of_their_mean_size": 19.6}, "CCSD(T) against ωB97M-V": {"on_each_member's_sign": {"agree": 3, "disagree": 0}, "on_each_pair's_order": {"agree": 3, "disagree": 0}, "mean_difference": -0.0733, "mean_absolute_difference_as_percent_of_the_mean_size": 5.2, "mean_absolute_difference_in_changes_between_members_as_percent_of_their_mean_size": 6.5}}}, {"quantity": "the threshold at 0 K of dissociative ionisation, in eV", "methods_and_checks": ["A threshold is the least energy that an electron has to bring for the parts at rest, with no barrier or resonance calculated, and a negative one means that the step gives out energy. Single points in PySCF, in a triple-zeta basis with diffuse functions (quadruple zeta for CCSD(T)), on ωB97X-D3(BJ) structures, with a shared spin–orbit shift and, unless the value is vertical, zero-point energy. A member may never have been made. Each ion has the lowest form that any start reached. Other isomers weren't searched for, and may lie lower. The check that follows covers only the members that are marked as within it. On 16 measured thresholds of dissociative ionisation (of halomethanes, three hydrides and three carbonyls), ωB97M-V is off by a mean of 0.25 eV (2.1%), which passes the limit of 3% that was set beforehand, as do its trends."], "members": [{"member": "e⁻ + CFCl → CCl⁺ + F + 2 e⁻", "note": "It's within the check.", "ωB97M-V": 13.81, "PBE0-D3(BJ)": 13.97, "r²SCAN-D4": 14.03, "B2GP-PLYP-D3(BJ)": 13.73, "CCSD(T)": 13.7}, {"member": "e⁻ + CF2Cl → CFCl⁺ + F + 2 e⁻", "ωB97M-V": 14.04, "PBE0-D3(BJ)": 14.07, "r²SCAN-D4": 14.08, "B2GP-PLYP-D3(BJ)": 13.99, "CCSD(T)": 14.05}, {"member": "e⁻ + CF3Cl → CF2Cl⁺ + F + 2 e⁻", "note": "It's within the check.", "ωB97M-V": 13.67, "PBE0-D3(BJ)": 13.63, "r²SCAN-D4": 13.65, "B2GP-PLYP-D3(BJ)": 13.63, "CCSD(T)": 13.75}], "agreement": {"margin": 0.05, "all methods": {"on_each_member's_sign": {"agree": 3, "disagree": 0}, "on_each_pair's_order": {"agree": 1, "disagree": 0, "too_close_to_tell": 2}}, "PBE0-D3(BJ) against ωB97M-V": {"on_each_member's_sign": {"agree": 3, "disagree": 0}, "on_each_pair's_order": {"agree": 3, "disagree": 0}, "mean_difference": 0.05, "mean_absolute_difference_as_percent_of_the_mean_size": 0.6, "mean_absolute_difference_in_changes_between_members_as_percent_of_their_mean_size": 54.1}, "r²SCAN-D4 against ωB97M-V": {"on_each_member's_sign": {"agree": 3, "disagree": 0}, "on_each_pair's_order": {"agree": 2, "disagree": 0, "too_close_to_tell": 1}, "mean_difference": 0.08, "mean_absolute_difference_as_percent_of_the_mean_size": 0.7, "mean_absolute_difference_in_changes_between_members_as_percent_of_their_mean_size": 64.9}, "B2GP-PLYP-D3(BJ) against ωB97M-V": {"on_each_member's_sign": {"agree": 3, "disagree": 0}, "on_each_pair's_order": {"agree": 3, "disagree": 0}, "mean_difference": -0.0567, "mean_absolute_difference_as_percent_of_the_mean_size": 0.4, "mean_absolute_difference_in_changes_between_members_as_percent_of_their_mean_size": 10.8}, "CCSD(T) against ωB97M-V": {"on_each_member's_sign": {"agree": 3, "disagree": 0}, "on_each_pair's_order": {"agree": 2, "disagree": 0, "too_close_to_tell": 1}, "mean_difference": -0.00667, "mean_absolute_difference_as_percent_of_the_mean_size": 0.5, "mean_absolute_difference_in_changes_between_members_as_percent_of_their_mean_size": 51.4}}}, {"quantity": "the threshold at 0 K of dissociative attachment, with the electron on what remains, in eV", "methods_and_checks": ["A threshold is the least energy that an electron has to bring for the parts at rest, with no barrier or resonance calculated, and a negative one means that the step gives out energy. Single points in PySCF, in a triple-zeta basis with diffuse functions (quadruple zeta for CCSD(T)), on ωB97X-D3(BJ) structures, with a shared spin–orbit shift and, unless the value is vertical, zero-point energy. A member may never have been made. Each ion has the lowest form that any start reached. Other isomers weren't searched for, and may lie lower. Thresholds of attachment aren't checked against measurements."], "members": [{"member": "e⁻ + CFCl → CCl⁻ + F", "ωB97M-V": 3.86, "PBE0-D3(BJ)": 3.62, "r²SCAN-D4": 3.57, "B2GP-PLYP-D3(BJ)": 3.66, "CCSD(T)": 3.75}, {"member": "e⁻ + CF2Cl → CFCl⁻ + F", "ωB97M-V": 2.93, "PBE0-D3(BJ)": 3.02, "r²SCAN-D4": 3.0, "B2GP-PLYP-D3(BJ)": 2.91, "CCSD(T)": 2.89}, {"member": "e⁻ + CF3Cl → CF2Cl⁻ + F", "ωB97M-V": 3.21, "PBE0-D3(BJ)": 3.29, "r²SCAN-D4": 3.21, "B2GP-PLYP-D3(BJ)": 3.18, "CCSD(T)": 3.21}], "agreement": {"margin": 0.05, "all methods": {"on_each_member's_sign": {"agree": 3, "disagree": 0}, "on_each_pair's_order": {"agree": 3, "disagree": 0}}, "PBE0-D3(BJ) against ωB97M-V": {"on_each_member's_sign": {"agree": 3, "disagree": 0}, "on_each_pair's_order": {"agree": 3, "disagree": 0}, "mean_difference": -0.0233, "mean_absolute_difference_as_percent_of_the_mean_size": 4.1, "mean_absolute_difference_in_changes_between_members_as_percent_of_their_mean_size": 35.5}, "r²SCAN-D4 against ωB97M-V": {"on_each_member's_sign": {"agree": 3, "disagree": 0}, "on_each_pair's_order": {"agree": 3, "disagree": 0}, "mean_difference": -0.0733, "mean_absolute_difference_as_percent_of_the_mean_size": 3.6, "mean_absolute_difference_in_changes_between_members_as_percent_of_their_mean_size": 38.7}, "B2GP-PLYP-D3(BJ) against ωB97M-V": {"on_each_member's_sign": {"agree": 3, "disagree": 0}, "on_each_pair's_order": {"agree": 3, "disagree": 0}, "mean_difference": -0.0833, "mean_absolute_difference_as_percent_of_the_mean_size": 2.5, "mean_absolute_difference_in_changes_between_members_as_percent_of_their_mean_size": 19.4}, "CCSD(T) against ωB97M-V": {"on_each_member's_sign": {"agree": 3, "disagree": 0}, "on_each_pair's_order": {"agree": 3, "disagree": 0}, "mean_difference": -0.05, "mean_absolute_difference_as_percent_of_the_mean_size": 1.5, "mean_absolute_difference_in_changes_between_members_as_percent_of_their_mean_size": 11.8}}}]}